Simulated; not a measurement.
{"material": "amorphous SiO₂/largely crystalline HfO₂ with an oxide layer of 75% Eu and 25% La", "family": "dipole layers between amorphous silica and largely crystalline hafnia", "design": {"dopant": "Eu", "codopant": "La", "share": 25}, "added_cations_1e14_per_cm2": {"Eu": 5.44, "La": 1.81}, "method": "Learned potentials made this structure. NEP89 quenched the two films, and PET-MAD relaxed them, and then, with every mass set to 25 u, melted the middle of the stack at 5000 K, held it at 3200 K for 4.5 ps, cooled it to 1400 K in 9 ps and then to 100 K, and relaxed it. r²SCAN in VASP at 420 eV (PAW, Γ point, dipole correction) then relaxed it for up to 12 steps, towards 0.12 eV/Å. Atoms tagged 0 stayed where the potentials put them, and those tagged 2 moved as one body. A threshold shift is the vacuum step of a blank, which is the same stack with a layer of HfO₂, less this stack's. The learned potential is poor for open 4f shells, so it melted Y in place of Eu, and only the DFT relaxation tells the two apart. There Eu is trivalent, with its 4f electrons held in the core, so their levels are left out of the gap. Our DFT code has no PAW file of Eu, Gd or Yb with 4f in the core, so VASP calculated these cells. The undoped ones are our DFT code's.", "check_against_measurements": "This method missed its check: for six elements, differences between mean shifts were 0.32 V off, where 0.25 was allowed and predicting no change gives 0.44. That supports a large change's direction, and not its size. The other quantities are unchecked. No measured shift was compared for Eu.", "limits": "There is no silicon channel, gate metal or fixed charge, and the layer was put at the interface by hand. The potentials have no explicit long-range electrostatics. PET-MAD's energies favour large dipoles more than r²SCAN's do, so it probably exaggerates differences between layers. The slab's free faces can set its gap. The melt's height is fixed by an assumed volume for each oxide, which the added thickness mostly repeats.", "note": "This is one small glass. Its step scatters from glass to glass by 0.6 to 1.2 V, depending on the layer, so only the mean of many is a prediction. A state's shares are of its weight inside VASP's PAW spheres, and another division would give other shares.", "zero_of_the_shifts": "The blank only adds HfO₂ to HfO₂, which should shift nothing, yet its vacuum step lies 0.26 ± 0.05 V from that of the stack with no layer, for an unknown cause. So the zero of these shifts is unsure by about that much, and those from the blank were mostly more negative than the measured ones.", "threshold_shift_of_all_cells_V": {"mean": -0.453, "standard_error": 0.068, "cells": 128, "mean_from_the_stack_with_no_layer": -0.188}, "r2SCAN": {"vacuum_step_hafnia_less_silica_eV": -2.43, "slab_gap_eV": 3.206, "highest_filled_state_shares": {"Si": 0.0, "O": 0.91, "Hf": 0.01, "Eu": 0.07, "La": 0.0}, "lowest_empty_state_shares": {"Si": 0.0, "O": 0.15, "Hf": 0.76, "Eu": 0.08, "La": 0.0}, "threshold_shift_V": 1.469, "largest_force_left_eV_per_angstrom": 1.181, "dopants": {"Eu": {"effective_coordination_number": 4.95, "oxygen_bond_angstrom": 2.303, "share_of_its_oxygens_on_Si": 0.11, "share_of_its_oxygens_on_Hf": 0.89}, "La": {"effective_coordination_number": 5.78, "oxygen_bond_angstrom": 2.449, "share_of_its_oxygens_on_Si": 0.45, "share_of_its_oxygens_on_Hf": 0.64}}, "Si_O_Si_bridges": 46, "oxygens_on_one_Si": 6, "O_O_bonds": 0}, "structure_from_the_learned_potentials": {"cell_angstrom": [10.5, 10.5, 29.0], "elements": "Si O Si O O Si Si O Si O O O O Si O Si O O O O Si O Si O O Si Si Si O O O O Si O O Si O O O Si O O O Si O Si O O O O O O O Si Si O O O O O O O Si Si Si O Si O O Si O O Hf Hf Hf Hf Hf O O O Hf Hf O Hf Hf O O O O O O Hf O O O O O O Hf Hf O Hf O O O O O O Hf O O O Hf O Hf O Hf Hf O O O O O Hf O Hf O O O O O Hf Hf O Hf Hf O O O O O O O O O O O Eu O O O O Eu Eu O La Eu O O O Eu La O Eu", "tags": "11110010100100000000010111100001010100101010001010110011000111111111001122212222211122112112121211111212111212122212112122121212122112212111212211111111111111111111", "positions_angstrom": [[6.885, 4.722, 9.017], [2.494, 3.488, 10.566], [1.825, 2.05, 10.891], [0.921, 9.871, 12.817], [0.617, 8.298, 5.624], [5.634, 7.336, 8.304], [4.205, 3.652, 10.653], [6.863, 6.361, 8.754], [10.212, 9.384, 11.902], [8.092, 10.269, 7.7], [0.619, 5.64, 5.76], [4.898, 7.956, 9.558], [3.835, 1.949, 5.134], [0.667, 4.243, 6.59], [4.625, 6.351, 7.478], [8.202, 0.136, 6.106], [4.425, 3.103, 7.375], [7.179, 9.641, 5.294], [0.771, 4.534, 8.188], [8.822, 2.155, 8.334], [4.677, 1.736, 8.214], [5.452, 4.223, 9.639], [8.435, 2.931, 6.968], [2.584, 9.376, 9.554], [6.85, 4.931, 12.632], [2.916, 6.231, 11.316], [4.615, 1.001, 11.762], [1.352, 7.004, 6.22], [7.817, 1.752, 5.983], [5.42, 7.312, 5.132], [9.778, 3.491, 6.268], [0.057, 9.505, 10.306], [3.579, 0.453, 5.777], [8.429, 2.99, 12.769], [2.006, 3.444, 6.157], [3.864, 8.848, 10.401], [9.753, 10.49, 5.625], [1.272, 7.04, 7.853], [3.378, 7.79, 11.563], [5.799, 8.831, 5.698], [4.755, 10.094, 10.897], [2.869, 7.014, 5.671], [0.864, 2.188, 12.216], [7.788, 0.97, 8.749], [6.238, 1.427, 8.538], [0.658, 9.84, 6.122], [7.959, 4.365, 10.245], [2.009, 0.063, 5.567], [10.444, 6.226, 10.053], [0.725, 9.852, 7.731], [7.788, 0.19, 10.18], [6.605, 9.213, 12.638], [3.978, 0.544, 7.355], [3.627, 3.347, 5.979], [10.496, 6.358, 11.669], [1.235, 1.226, 9.612], [5.976, 8.555, 7.292], [4.214, 4.76, 5.38], [7.401, 4.099, 7.49], [4.308, 0.495, 13.419], [9.918, 7.782, 12.147], [4.192, 2.033, 9.733], [8.142, 4.331, 11.884], [1.117, 5.913, 8.981], [7.387, 10.38, 11.753], [4.063, 5.138, 11.57], [1.158, 10.114, 9.28], [9.566, 5.152, 12.296], [4.566, 9.791, 5.216], [4.319, 6.324, 5.876], [4.648, 2.727, 11.99], [2.516, 6.035, 9.754], [6.935, 4.466, 22.336], [9.522, 2.713, 23.434], [4.272, 9.715, 23.427], [2.712, 6.073, 19.409], [9.524, 9.712, 23.432], [8.375, 0.966, 23.86], [5.526, 6.214, 21.851], [2.804, 6.215, 22.047], [1.688, 4.466, 22.338], [5.804, 6.256, 19.618], [1.302, 7.787, 20.093], [0.931, 2.722, 19.449], [9.521, 6.212, 23.434], [5.566, 4.469, 23.811], [0.414, 0.501, 17.508], [8.148, 5.658, 15.799], [0.315, 7.968, 23.8], [4.36, 4.814, 19.488], [6.459, 0.77, 15.266], [1.688, 7.966, 22.331], [9.155, 2.672, 15.862], [8.374, 4.466, 23.862], [9.452, 6.019, 18.131], [0.315, 4.461, 23.808], [4.538, 7.869, 14.844], [7.066, 8.371, 15.326], [5.745, 0.817, 17.166], [2.552, 0.694, 16.825], [9.428, 0.654, 19.532], [6.937, 7.961, 22.332], [4.145, 1.997, 16.426], [2.801, 2.718, 22.051], [4.486, 1.474, 19.043], [1.514, 4.529, 20.159], [6.067, 6.792, 17.703], [0.277, 2.708, 21.852], [5.864, 2.77, 19.643], [8.056, 6.212, 22.04], [7.26, 7.821, 20.203], [5.522, 2.724, 21.851], [6.938, 0.966, 22.333], [2.801, 9.716, 22.039], [0.58, 9.845, 19.266], [5.564, 0.967, 23.799], [5.666, 9.545, 14.422], [7.71, 9.868, 19.491], [8.375, 7.959, 23.86], [9.396, 8.652, 18.921], [8.051, 2.717, 22.046], [3.125, 7.969, 23.858], [6.849, 1.064, 20.305], [4.272, 2.717, 23.437], [2.113, 10.172, 15.269], [1.686, 0.965, 22.333], [4.42, 9.966, 16.453], [3.125, 0.964, 23.858], [5.818, 9.672, 18.672], [0.274, 9.717, 21.847], [5.566, 7.966, 23.804], [2.155, 0.696, 13.584], [9.097, 1.468, 17.514], [3.124, 4.469, 23.868], [4.273, 6.216, 23.436], [9.538, 4.563, 16.714], [5.524, 9.711, 21.844], [1.647, 0.905, 20.209], [2.014, 2.698, 17.846], [2.749, 6.101, 17.486], [0.281, 6.211, 21.854], [0.606, 4.657, 15.571], [0.315, 0.961, 23.806], [8.048, 9.713, 22.05], [9.781, 3.213, 18.431], [2.503, 9.668, 18.311], [6.889, 4.576, 20.185], [10.403, 3.267, 13.854], [6.366, 1.136, 12.056], [2.887, 1.007, 11.604], [8.908, 10.252, 12.344], [1.809, 2.299, 14.804], [4.075, 9.965, 19.893], [4.137, 7.897, 16.998], [1.518, 6.054, 12.19], [6.11, 2.743, 13.94], [9.576, 6.795, 20.043], [4.79, 4.458, 15.017], [6.93, 2.393, 17.988], [7.847, 10.38, 17.5], [2.883, 3.906, 16.081], [6.133, 6.234, 14.342], [4.137, 7.532, 19.608], [8.014, 7.54, 16.991]]}, "structure_after_r2SCAN": {"cell_angstrom": [10.5, 10.5, 29.0], "elements": "Si O Si O O Si Si O Si O O O O Si O Si O O O O Si O Si O O Si Si Si O O O O Si O O Si O O O Si O O O Si O Si O O O O O O O Si Si O O O O O O O Si Si Si O Si O O Si O O Hf Hf Hf Hf Hf O O O Hf Hf O Hf Hf O O O O O O Hf O O O O O O Hf Hf O Hf O O O O O O Hf O O O Hf O Hf O Hf Hf O O O O O Hf O Hf O O O O O Hf Hf O Hf Hf O O O O O O O O O O O Eu O O O O Eu Eu O La Eu O O O Eu La O Eu", "tags": "11110010100100000000010111100001010100101010001010110011000111111111001122212222211122112112121211111212111212122212112122121212122112212111212211111111111111111111", "positions_angstrom": [[6.896, 4.732, 8.974], [2.526, 3.522, 10.499], [1.834, 2.084, 10.803], [0.962, 9.888, 12.89], [0.617, 8.298, 5.624], [5.634, 7.336, 8.304], [4.231, 3.681, 10.582], [6.863, 6.361, 8.754], [10.287, 9.436, 11.923], [8.092, 10.269, 7.7], [0.619, 5.64, 5.76], [4.954, 7.966, 9.587], [3.835, 1.949, 5.134], [0.667, 4.243, 6.59], [4.625, 6.351, 7.478], [8.202, 0.136, 6.106], [4.425, 3.103, 7.375], [7.179, 9.641, 5.294], [0.771, 4.534, 8.188], [8.822, 2.155, 8.334], [4.677, 1.736, 8.214], [5.457, 4.246, 9.585], [8.435, 2.931, 6.968], [2.638, 9.376, 9.476], [6.949, 5.195, 12.438], [2.958, 6.241, 11.277], [4.608, 1.055, 11.74], [1.352, 7.004, 6.22], [7.817, 1.752, 5.983], [5.42, 7.312, 5.132], [9.778, 3.491, 6.268], [0.156, 9.56, 10.34], [3.579, 0.453, 5.777], [8.447, 3.134, 12.68], [2.006, 3.444, 6.157], [3.893, 8.876, 10.378], [9.753, 10.49, 5.625], [1.272, 7.04, 7.853], [3.365, 7.812, 11.519], [5.799, 8.831, 5.698], [4.747, 10.137, 10.902], [2.869, 7.014, 5.671], [0.87, 2.199, 12.12], [7.788, 0.97, 8.749], [6.238, 1.427, 8.538], [0.658, 9.84, 6.122], [8.006, 4.382, 10.148], [2.009, 0.063, 5.567], [10.489, 6.338, 10.021], [0.725, 9.852, 7.731], [7.806, 0.251, 10.182], [6.735, 9.07, 12.412], [3.978, 0.544, 7.355], [3.627, 3.347, 5.979], [10.56, 6.445, 11.626], [1.3, 1.249, 9.515], [5.976, 8.555, 7.292], [4.214, 4.76, 5.38], [7.401, 4.099, 7.49], [4.253, 0.667, 13.37], [9.989, 7.84, 12.176], [4.2, 2.032, 9.726], [8.195, 4.44, 11.766], [1.14, 5.915, 8.965], [7.472, 10.345, 11.707], [4.089, 5.138, 11.551], [1.211, 10.132, 9.248], [9.615, 5.243, 12.189], [4.566, 9.791, 5.216], [4.319, 6.324, 5.876], [4.776, 2.763, 11.88], [2.552, 6.018, 9.723], [7.329, 5.179, 21.957], [9.916, 3.426, 23.056], [4.666, 10.428, 23.048], [3.089, 6.755, 19.116], [9.918, 10.426, 23.053], [8.769, 1.68, 23.481], [5.92, 6.927, 21.473], [3.198, 6.928, 21.668], [2.082, 5.179, 21.96], [6.16, 6.991, 19.203], [1.715, 8.497, 19.752], [1.29, 3.414, 19.129], [9.915, 6.925, 23.055], [5.96, 5.182, 23.432], [0.764, 1.31, 17.24], [8.504, 6.353, 15.427], [0.709, 8.681, 23.422], [4.734, 5.508, 19.13], [6.783, 1.414, 14.986], [2.082, 8.679, 21.952], [9.399, 3.34, 15.632], [8.768, 5.179, 23.484], [9.924, 6.736, 17.693], [0.709, 5.174, 23.43], [4.907, 8.487, 14.566], [7.462, 9.1, 14.952], [6.146, 1.477, 16.877], [2.865, 1.472, 16.396], [9.793, 1.39, 19.263], [7.331, 8.674, 21.954], [4.508, 2.727, 15.972], [3.195, 3.431, 21.672], [4.904, 2.203, 18.604], [1.889, 5.225, 19.827], [6.378, 7.489, 17.328], [0.671, 3.421, 21.474], [6.23, 3.52, 19.272], [8.45, 6.925, 21.662], [7.622, 8.521, 19.834], [5.916, 3.437, 21.472], [7.332, 1.679, 21.954], [3.195, 10.43, 21.66], [0.95, 10.592, 18.914], [5.958, 1.68, 23.421], [5.966, 10.194, 14.155], [8.096, 10.58, 19.173], [8.769, 8.672, 23.481], [9.789, 9.405, 18.59], [8.444, 3.431, 21.667], [3.519, 8.683, 23.479], [7.214, 1.791, 19.942], [4.666, 3.43, 23.058], [2.438, 10.372, 15.266], [2.08, 1.679, 21.954], [4.792, 10.704, 16.142], [3.519, 1.677, 23.48], [6.244, 10.377, 18.351], [0.668, 10.43, 21.468], [5.96, 8.679, 23.425], [2.174, 0.772, 13.524], [9.421, 2.241, 17.284], [3.518, 5.182, 23.489], [4.667, 6.929, 23.058], [9.87, 5.26, 16.333], [5.918, 10.425, 21.465], [2.037, 1.62, 19.873], [2.433, 3.397, 17.591], [2.948, 6.718, 17.2], [0.674, 6.924, 21.475], [0.955, 5.134, 15.23], [0.709, 1.674, 23.428], [8.442, 10.426, 21.672], [10.174, 3.978, 18.122], [2.822, 10.427, 17.966], [7.27, 5.306, 19.815], [10.557, 3.522, 13.665], [6.394, 0.983, 12.272], [2.891, 1.068, 11.557], [8.976, 10.295, 12.324], [1.954, 2.366, 14.785], [4.432, 10.677, 19.534], [4.138, 8.651, 16.555], [1.56, 6.046, 12.153], [6.043, 3.331, 13.84], [9.96, 7.482, 19.649], [5.043, 5.256, 14.723], [7.298, 3.137, 17.644], [8.219, 11.132, 17.204], [3.21, 4.734, 15.87], [6.559, 6.957, 13.921], [4.489, 8.215, 19.231], [8.362, 8.279, 16.653]]}, "run_times": ["melt and quench of 2 cells with the learned potential PET-MAD, 64 runs (164 atoms): 1,841 to 7,386 s each on 4 vCPUs (AMD EPYC, Intel Xeon).", "r²SCAN relaxation in VASP, 128 runs (164 atoms): 1,684 to 7,032 s each on 16 vCPUs (AMD EPYC, Intel Xeon).", "HSE06 single point in VASP, 4 runs (164 atoms): 1,469 to 5,395 s each on 16 vCPUs (AMD EPYC, Intel Xeon)."]}